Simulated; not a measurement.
{"formula": "PaCu4Al2", "space_group": "I4/mmm", "property": "Bader charges", "method": {"name": "r²SCAN, with Bader's analysis of the density", "program": "our DFT code", "known_error": "In our tests on over 100 crystals, our DFT code's and VASP's mean charges of an element differed by 0.01 e in the median, and by about 0.3 e at most, in perchlorates, where our DFT code's match a calculation with all the electrons."}, "notes": ["A Bader charge is not an oxidation state: in a salt it's usually smaller, and in an alloy it also counts how the atoms share the space.", "Our own script averages the atoms' charges, and gives any maximum of the density on a bond between two like atoms of a non-metal or metalloid to those atoms.", "Electrons between the atoms, as in an electride, count as an atom's unless the density has a maximum there.", "The values leave out spin–orbit coupling.", "The remaining notes are on the crystal's structure and ground state.", "Few compounds of Pa have been made, so a missing competing phase is likelier than usual.", "DFT can miss strong correlation in the 5f bands of protactinium, so the real states at the Fermi level may be quite different."], "values": {"mean_charges_e": {"Pa": 1.58, "Cu": -0.93, "Al": 1.07}, "mean_basin_volumes_Å3": {"Pa": 20.1, "Cu": 15.8, "Al": 9.9}}, "structure": {"cell": {"a": 6.371, "c": 5.075}, "sites": [["Pa", "2a", 0, 0, 0], ["Cu", "8h", 0.3073, 0.3073, 0], ["Al", "4d", 0, 0.5, 0.25]], "relaxed_in": "r²SCAN", "starting_structure": "a calculated one from the Alexandria database"}, "ground_state": {"method": "r²SCAN", "program": "our DFT code", "energy_above_hull_meV_per_atom": 22, "magnetic_order": "none"}, "notes_on_the_results": {"notes": ["The remaining notes are on the crystal's structure and ground state.", "Spin–orbit coupling takes the ground state's density of states at the Fermi level from 0.51 to 0.63 per eV per atom."]}, "run_times": {"this_property": ["Our DFT code, r²SCAN single point with Bader charges (7 atoms, 864 k-points): 34 s on 4 vCPUs (Intel Xeon)."]}}